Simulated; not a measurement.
{"formula": "MoC", "space_group": "P-6m2", "property": "surface energy and work function", "of": {"face": "(1 0 -1 0)", "terminations": ["Mo, with C at 0.84 Å beneath it as cut", "C, with Mo at 0.84 Å beneath it as cut"]}, "method": {"name": "r²SCAN on a slab", "program": "dft", "known_error": "In our r²SCAN tests, work functions were 0.2 eV too low on average and up to 0.7 (37 faces of 16 crystals), and five elements' mean surface energies within 21% of measurement; compounds' are untested."}, "notes": ["The surface stress is rough: in our test on one face of a metal, it went from 0.8 to 1.9 N/m with the mesh and the thickness.", "The cut breaks 24.4 Mo–C (2.19 Å) and 24.4 Mo–Mo (2.91 Å) bonds per nm², for the two new faces together.", "The slab's two sides differ, so its energy and stress are their means, and any pair of numbers is in the order of the terminations.", "The slab is bare and stoichiometric. A learned potential (PET-OMat) chose its cut and starting positions, from which r²SCAN relaxed it, with its middle held. A reconstruction may have been missed, and no other thickness was tried."], "structure": {"cell": {"a": 2.911, "c": 2.817}, "sites": [["Mo", "1a", 0, 0, 0], ["C", "1d", "1/3", "2/3", 0.5]], "relaxed_in": "r²SCAN", "starting_structure": "a calculated one from the Materials Project", "slab": {"atoms": 12, "thickness_A": 15.1, "surface_cell": {"a": 2.82, "b": 2.91, "gamma": 90.0}}}, "values": {"mean_surface_energy_J_per_m2": 3.52, "work_function_eV": [5.04, 5.35], "mean_tensile_surface_stress_averaged_over_directions_N_per_m": 1.3, "outer_atoms_move_out_from_slab_middle_A": [{"Mo": -0.07}, {"C": -0.24}]}, "measured": ["Measured on MoC (phase not stated): work function 3.8 eV."], "ground_state": {"method": "r²SCAN", "program": "dft", "energy_above_hull_meV_per_atom": 0, "magnetic_order": "none"}, "run_times": {"this_property": ["The learned potential PET-OMat, first guess at the structure, which DFT may not use (2 atoms): 8 s on 4 vCPUs (AMD EPYC).", "The learned potential PET-OMat, screening and relaxations of candidate slabs, 3 runs (at most 112 atoms): from 22 s (1 face) to 87 s (12 faces) on 16 vCPUs, summing to 2.5 min.", "r²SCAN relaxation in a fixed cell, 3 runs (cell with vacuum): from 25 s (12 atoms, 169 k-points, 5 steps) to 2.8 min (24 atoms, 104 k-points, 6 steps) on 16 vCPUs, summing to 4.2 min.", "r²SCAN single point, 4 runs: from 16 s (2 atoms, 9,880 k-points) to 36 s (2 atoms, 12,635 k-points) on 4 vCPUs (AMD EPYC), summing to 1.8 min.", "r²SCAN single point, 2 runs (cell with vacuum): 17 s (16 atoms, 361 k-points) and 35 s (24 atoms, 209 k-points) on 16 vCPUs (AMD EPYC).", "Together these used 2.2 vCPU-hours.", "These runs were for 3 cuts of its faces together."]}}